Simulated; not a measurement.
{"material": "amorphous SiO₂/largely crystalline HfO₂ with an oxide layer of Pr, at 10.9×10¹⁴ cations/cm²", "family": "thinner and thicker dipole layers between amorphous silica and largely crystalline hafnia", "design": {"dopant": "Pr", "codopant": null, "share": 50, "cations": 12}, "added_cations_1e14_per_cm2": {"Pr": 10.88}, "method": "Learned potentials made this structure. NEP89 quenched the two films, and PET-MAD relaxed them, and then, with every mass set to 25 u, melted the middle of the stack at 5000 K, held it at 3200 K for 4.5 ps, cooled it to 1400 K in 9 ps and then to 100 K, and relaxed it. r²SCAN in our DFT code at 500 eV (PAW, Γ point, dipole correction) then relaxed it for up to 12 steps, towards 0.12 eV/Å. Atoms tagged 0 stayed where the potentials put them, and those tagged 2 moved as one body. The undoped stacks' and crystalline oxides' values were calculated beforehand in our DFT code, with the same PAW files. A threshold shift is the vacuum step of a blank, which is the same stack with a layer of HfO₂, less this stack's. The learned potential is poor for open 4f shells, so it melted La in place of Pr, and only the DFT relaxation tells the two apart. There Pr is trivalent, with its 4f electrons held in the core, so their levels are left out of the gap. The blank's layer has as many cations as this one. What HSE06 adds to the blank is taken from a blank with eight. No cell was tested for whether bonds still join the silica to the hafnia.", "check_against_measurements": "At this dose the method failed its check. With La, Al and Y, mean shifts from the blank were 0.37 V off, where predicting no shift gives 0.29, though the three came out in the measured order. From the stack with no layer, which wasn't the check's zero, they were 0.20 V off. The measured values were interpolated or scaled from other doses, and the other elements and quantities are unchecked at this one. No measured shift was compared for Pr.", "limits": "There is no silicon channel, gate metal or fixed charge, and the layer was put at the interface by hand. The potentials have no explicit long-range electrostatics. PET-MAD's energies favour large dipoles more than r²SCAN's do, so it probably exaggerates differences between layers. The slab's free faces can set its gap. The melt's height is fixed by an assumed volume for each oxide, which the added thickness mostly repeats.", "note": "This is one small glass. Its step scatters from glass to glass by 0.6 to 1.2 V, depending on the layer, so only the mean of many is a prediction. A state's shares are as our DFT code divides it among the atoms, and another division would give other shares.", "caution": "Some of these results are doubtful; see the notes after them.", "zero_of_the_shifts": "The blank only adds HfO₂ to HfO₂, which should shift nothing, yet its vacuum step lies 0.41 ± 0.05 V from that of the stack with no layer, for an unknown cause. So the zero of these shifts is unsure by about that much, and those from the blank were mostly more negative than the measured ones.", "threshold_shift_of_all_cells_V": {"mean": -0.858, "standard_error": 0.08, "cells": 127, "mean_from_the_stack_with_no_layer": -0.445}, "r2SCAN": {"vacuum_step_hafnia_less_silica_eV": -0.553, "slab_gap_eV": 3.846, "highest_filled_state_shares": {"O": 0.95, "Si": 0.0, "Hf": 0.02, "Pr": 0.03}, "lowest_empty_state_shares": {"O": 0.53, "Si": 0.03, "Hf": 0.22, "Pr": 0.22}, "threshold_shift_V": -0.516, "largest_force_left_eV_per_angstrom": 0.571, "dopants": {"Pr": {"effective_coordination_number": 5.4, "oxygen_bond_angstrom": 2.418, "share_of_its_oxygens_on_Si": 0.39, "share_of_its_oxygens_on_Hf": 0.55}}, "Si_O_Si_bridges": 42, "oxygens_on_one_Si": 12, "O_O_bonds": 0}, "HSE06_on_that_structure": {"vacuum_step_hafnia_less_silica_eV": -0.638, "slab_gap_eV": 4.839}, "structure_from_the_learned_potentials": {"cell_angstrom": [10.5, 10.5, 31.0], "elements": "O O Si O Si O Si O O O O Si O Si O O Si O O O O O O Si O O O O Si O O O Si Si Si O O Si O O Si O Si O O Si Si O O Si O Si Si O Si Si O O O O O O O O O O O Si O O Si Si O O Hf Hf O O O Hf Hf O O O O Hf Hf O Hf O Hf Hf O O O O O O O Hf Hf O O O O O O O O O Hf Hf O O O Hf Hf O O Hf O Hf O O O O Hf O Hf Hf O Hf Hf O O O O O Hf O Hf O O O Pr O O Pr O O O O Pr O O O O O Pr Pr Pr Pr O Pr Pr O O O O Pr Pr O O Pr", "tags": "000011001110110101010000001100001000010110110011101011110100011001001010111221221112122122212111212211112111122112121222212221112221122212121221111111111111111111111111111111", "positions_angstrom": [[2.664, 7.051, 7.562], [5.564, 3.476, 8.034], [6.219, 0.589, 7.064], [2.446, 10.055, 8.974], [4.593, 4.072, 12.11], [6.033, 9.9, 10.009], [6.163, 3.412, 6.533], [1.375, 8.033, 5.53], [5.669, 10.484, 12.505], [6.861, 6.498, 10.089], [2.48, 7.194, 12.344], [8.824, 4.387, 7.351], [5.083, 2.636, 12.792], [6.184, 1.525, 12.349], [7.292, 1.156, 8.176], [3.655, 4.669, 13.273], [5.41, 6.345, 6.04], [3.859, 7.057, 9.956], [6.736, 7.254, 5.73], [0.273, 10.444, 10.05], [0.376, 8.959, 7.781], [8.032, 5.595, 8.031], [9.531, 3.603, 8.592], [0.558, 3.048, 8.614], [3.46, 4.846, 8.612], [6.916, 9.828, 6.329], [7.417, 1.688, 13.353], [6.559, 1.853, 10.768], [0.179, 8.973, 6.183], [4.008, 6.889, 5.346], [3.392, 2.081, 8.634], [5.607, 4.732, 5.716], [0.782, 2.95, 11.682], [7.649, 8.38, 6.521], [3.836, 6.4, 8.489], [9.908, 4.815, 6.211], [5.872, 1.86, 6.067], [9.802, 0.274, 11.27], [5.21, 6.528, 7.638], [1.449, 8.128, 10.211], [3.214, 9.993, 15.944], [7.77, 8.082, 8.132], [6.679, 6.54, 11.674], [0.036, 4.338, 12.137], [9.162, 8.438, 5.884], [3.307, 0.58, 8.012], [8.118, 6.821, 9.088], [4.418, 9.33, 16.859], [9.992, 1.85, 11.744], [0.934, 4.253, 6.105], [5.903, 5.134, 12.112], [4.21, 3.451, 8.898], [7.088, 0.647, 9.759], [3.739, 9.253, 11.273], [1.04, 9.35, 9.185], [5.342, 9.35, 11.37], [0.987, 2.714, 5.484], [4.374, 3.652, 10.551], [1.383, 4.032, 7.635], [1.86, 5.415, 5.472], [4.829, 0.07, 7.76], [1.15, 3.043, 10.096], [8.378, 0.128, 10.533], [2.594, 0.757, 6.556], [7.766, 3.491, 6.552], [2.29, 0.439, 16.876], [0.278, 0.039, 5.676], [2.464, 6.873, 5.942], [5.822, 7.906, 11.973], [0.528, 1.597, 7.865], [2.895, 7.89, 10.972], [1.073, 1.298, 6.335], [6.689, 4.266, 18.821], [4.663, 6.081, 19.152], [8.788, 4.665, 21.469], [2.454, 8.695, 25.234], [0.983, 8.698, 23.84], [10.342, 3.313, 21.984], [8.954, 8.706, 23.633], [2.456, 1.693, 25.233], [0.843, 8.724, 20.885], [0.052, 10.486, 22.074], [7.741, 6.433, 20.958], [1.308, 10.446, 25.654], [7.765, 2.934, 21.437], [2.455, 5.191, 25.231], [10.372, 3.444, 24.118], [7.661, 10.487, 21.725], [7.708, 5.196, 25.218], [3.753, 6.943, 25.603], [5.118, 6.945, 24.128], [6.041, 1.705, 21.465], [3.752, 10.444, 25.608], [0.436, 1.496, 20.13], [5.818, 3.06, 16.656], [5.101, 3.337, 22.031], [8.955, 1.695, 23.636], [8.349, 1.209, 19.395], [0.986, 5.193, 23.835], [5.116, 10.445, 24.13], [7.797, 6.058, 18.776], [1.75, 5.483, 19.418], [4.992, 0.013, 22.01], [6.487, 6.204, 17.112], [3.7, 8.699, 23.648], [9.21, 6.805, 17.522], [10.091, 7.289, 21.98], [10.228, 7.546, 14.29], [3.884, 6.293, 16.615], [6.23, 8.696, 23.834], [5.119, 3.444, 24.127], [1.696, 1.512, 21.678], [2.456, 10.264, 21.02], [6.232, 1.693, 23.841], [8.704, 4.496, 14.613], [10.373, 6.945, 24.116], [4.036, 8.709, 21.478], [9.005, 6.948, 25.586], [6.562, 10.443, 25.652], [7.707, 8.696, 25.219], [8.958, 5.197, 23.633], [7.103, 2.334, 18.087], [1.308, 3.445, 25.654], [9.003, 10.448, 25.596], [3.704, 1.692, 23.647], [5.579, 1.692, 19.543], [9.923, 3.422, 15.764], [2.384, 8.787, 15.22], [7.71, 1.694, 25.223], [10.37, 10.448, 24.12], [3.752, 3.44, 25.603], [5.146, 7.67, 18.033], [9.115, 1.322, 21.212], [6.232, 5.196, 23.833], [6.563, 3.448, 25.649], [1.31, 6.942, 25.649], [9.334, 4.795, 19.61], [9.003, 3.447, 25.589], [4.915, 4.598, 17.604], [3.704, 5.191, 23.647], [8.245, 8.322, 21.686], [0.986, 1.696, 23.838], [6.564, 6.947, 25.647], [5.028, 7.08, 22.005], [10.456, 6.979, 12.065], [2.668, 2.822, 20.666], [1.993, 2.448, 12.574], [3.984, 7.022, 14.406], [0.493, 1.991, 14.935], [3.337, 3.422, 17.877], [6.866, 0.453, 17.271], [0.795, 4.507, 16.595], [3.647, 0.632, 18.849], [3.938, 0.494, 14.864], [2.403, 7.552, 21.324], [6.985, 8.042, 18.82], [1.028, 8.618, 18.938], [8.937, 2.723, 17.252], [8.631, 9.67, 18.166], [1.238, 6.739, 17.681], [1.033, 3.467, 18.875], [8.312, 3.82, 12.563], [4.409, 8.938, 19.499], [2.782, 2.585, 14.686], [8.141, 6.948, 15.287], [9.314, 8.986, 20.258], [10.017, 9.712, 12.446], [8.024, 6.401, 12.552], [6.011, 8.031, 14.812], [3.572, 5.236, 21.098], [0.123, 9.772, 14.679], [8.614, 9.382, 15.722], [9.417, 6.994, 9.98], [6.388, 10.332, 15.19]]}, "structure_after_r2SCAN": {"cell_angstrom": [10.5, 10.5, 31.0], "elements": "O O Si O Si O Si O O O O Si O Si O O Si O O O O O O Si O O O O Si O O O Si Si Si O O Si O O Si O Si O O Si Si O O Si O Si Si O Si Si O O O O O O O O O O O Si O O Si Si O O Hf Hf O O O Hf Hf O O O O Hf Hf O Hf O Hf Hf O O O O O O O Hf Hf O O O O O O O O O Hf Hf O O O Hf Hf O O Hf O Hf O O O O Hf O Hf Hf O Hf Hf O O O O O Hf O Hf O O O Pr O O Pr O O O O Pr O O O O O Pr Pr Pr Pr O Pr Pr O O O O Pr Pr O O Pr", "tags": "000011001110110101010000001100001000010110110011101011110100011001001010111221221112122122212111212211112111122112121222212221112221122212121221111111111111111111111111111111", "positions_angstrom": [[2.664, 7.051, 7.562], [5.564, 3.476, 8.034], [6.219, 0.589, 7.064], [2.446, 10.055, 8.974], [4.6, 4.054, 12.041], [5.858, 10.126, 9.97], [6.163, 3.412, 6.533], [1.375, 8.033, 5.53], [5.561, 10.613, 12.482], [6.771, 6.489, 9.986], [2.345, 7.092, 12.268], [8.824, 4.387, 7.351], [5.446, 2.822, 12.778], [6.375, 1.542, 12.434], [7.292, 1.156, 8.176], [3.451, 4.546, 13.014], [5.41, 6.345, 6.04], [3.856, 7.061, 9.955], [6.736, 7.254, 5.73], [0.266, 10.409, 10.072], [0.376, 8.959, 7.781], [8.032, 5.595, 8.031], [9.531, 3.603, 8.592], [0.558, 3.048, 8.614], [3.46, 4.846, 8.612], [6.916, 9.828, 6.329], [7.66, 1.56, 13.353], [6.814, 1.903, 10.832], [0.179, 8.973, 6.183], [4.008, 6.889, 5.346], [3.392, 2.081, 8.634], [5.607, 4.732, 5.716], [0.641, 2.846, 11.685], [7.649, 8.38, 6.521], [3.836, 6.4, 8.489], [9.908, 4.815, 6.211], [5.872, 1.86, 6.067], [9.718, 0.149, 11.258], [5.21, 6.528, 7.638], [1.425, 8.091, 10.162], [2.63, 9.241, 15.658], [7.77, 8.082, 8.132], [6.579, 6.625, 11.571], [-0.126, 4.276, 11.984], [9.162, 8.438, 5.884], [3.307, 0.58, 8.012], [8.085, 6.817, 9.081], [3.844, 8.346, 16.306], [9.816, 1.773, 11.593], [0.934, 4.253, 6.105], [5.728, 5.277, 11.963], [4.21, 3.451, 8.898], [7.112, 0.662, 9.756], [3.67, 9.212, 11.32], [1.04, 9.344, 9.188], [5.256, 9.477, 11.313], [0.987, 2.714, 5.484], [4.409, 3.515, 10.518], [1.383, 4.032, 7.635], [1.86, 5.415, 5.472], [4.829, 0.07, 7.76], [1.135, 2.973, 10.11], [8.328, -0.105, 10.451], [2.594, 0.757, 6.556], [7.766, 3.491, 6.552], [1.806, -0.204, 16.591], [0.278, 0.039, 5.676], [2.464, 6.873, 5.942], [6.02, 8.143, 11.8], [0.528, 1.597, 7.865], [2.838, 7.852, 10.961], [1.073, 1.298, 6.335], [5.732, 3.523, 18.404], [3.723, 5.265, 18.962], [7.76, 3.954, 21.104], [1.372, 8.002, 24.859], [-0.098, 8.006, 23.465], [9.352, 2.59, 21.607], [7.872, 8.014, 23.258], [1.374, 1.001, 24.858], [-0.22, 8.023, 20.469], [-1.025, 9.821, 21.711], [6.727, 5.669, 20.592], [0.226, 9.754, 25.279], [6.732, 2.22, 21.07], [1.373, 4.499, 24.856], [9.29, 2.752, 23.743], [6.571, 9.758, 21.352], [6.626, 4.504, 24.843], [2.671, 6.251, 25.229], [4.036, 6.253, 23.753], [4.98, 1.044, 21.125], [2.67, 9.752, 25.234], [-0.681, 0.79, 19.72], [4.659, 2.335, 16.282], [4.01, 2.657, 21.652], [7.873, 1.003, 23.261], [7.292, 0.499, 18.974], [-0.095, 4.501, 23.46], [4.034, 9.753, 23.756], [6.799, 5.341, 18.41], [0.764, 4.772, 19.033], [3.892, -0.648, 21.602], [5.419, 5.531, 16.816], [2.618, 8.007, 23.273], [8.227, 6.177, 17.277], [9.022, 6.576, 21.606], [9.804, 6.984, 14.302], [2.81, 5.644, 16.523], [5.148, 8.004, 23.46], [4.037, 2.752, 23.752], [0.519, 0.852, 21.304], [1.326, 9.56, 20.703], [5.15, 1.001, 23.466], [8.073, 4.116, 14.208], [9.291, 6.253, 23.742], [2.933, 8.024, 21.131], [7.923, 6.256, 25.211], [5.48, 9.751, 25.278], [6.625, 8.004, 24.844], [7.876, 4.505, 23.258], [6.067, 1.589, 17.644], [0.226, 2.753, 25.28], [7.921, 9.756, 25.221], [2.622, 1.0, 23.272], [4.578, 1.035, 19.188], [8.926, 2.63, 15.283], [1.601, 8.15, 15.064], [6.628, 1.002, 24.849], [9.288, 9.756, 23.746], [2.67, 2.748, 25.228], [4.123, 6.935, 17.869], [8.01, 0.569, 20.802], [5.15, 4.504, 23.458], [5.481, 2.756, 25.274], [0.228, 6.25, 25.274], [8.321, 4.036, 19.25], [7.921, 2.754, 25.214], [3.926, 3.936, 17.317], [2.622, 4.499, 23.272], [7.17, 7.594, 21.306], [-0.096, 1.004, 23.464], [5.482, 6.255, 25.272], [3.961, 6.416, 21.632], [10.379, 6.832, 12.042], [1.632, 1.952, 20.161], [1.64, 2.309, 12.781], [3.411, 6.447, 14.355], [-0.158, 1.223, 14.964], [2.23, 2.807, 17.29], [5.87, -0.268, 16.867], [-0.435, 3.832, 16.325], [2.554, 0.087, 18.779], [3.326, -0.293, 14.55], [1.333, 6.836, 20.952], [5.966, 7.311, 18.636], [-0.033, 7.913, 18.53], [7.833, 2.062, 16.76], [7.549, 8.895, 17.836], [0.315, 6.027, 17.194], [-0.151, 2.83, 18.477], [8.12, 3.822, 11.997], [3.273, 8.289, 19.14], [2.152, 1.808, 15.061], [7.633, 6.315, 14.942], [8.272, 8.345, 19.952], [9.906, 9.536, 12.402], [7.953, 6.316, 12.356], [5.54, 7.24, 14.327], [2.446, 4.574, 20.758], [-0.504, 9.315, 14.718], [7.889, 8.769, 15.484], [9.384, 6.926, 9.964], [5.685, 9.472, 14.776]]}, "notes_on_the_results": {"known_limit": "Where our DFT code holds a lanthanide's 4f shell in the core, it uses pslibrary's PAW files with an added f projector. That projector was set by agreement with VASP, so a repeat in VASP isn't wholly independent. "}, "run_times": ["melt and quench of 2 cells with the learned potential PET-MAD, 64 runs (174 atoms): 2,315 to 6,805 s each on 4 vCPUs (AMD EPYC, Intel Xeon).", "r²SCAN relaxation in our DFT code, 128 runs (174 atoms): 188 to 1,014 s each on 16 vCPUs (AMD EPYC, Intel Xeon).", "HSE06 single point in our DFT code, 4 runs (174 atoms): 614 to 946 s each on 16 vCPUs (AMD EPYC, Intel Xeon)."]}